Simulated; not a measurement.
{"title": "Selective deposition: the packing of a layer of SiMe₃(NMe₂) [(dimethylamino)trimethylsilane] on bare NiSi(010), in the setting Pnma, whose b is the shortest axis", "series": [{"series": "Selective deposition: a layer of SiMe₃(NMe₂) [(dimethylamino)trimethylsilane] on each surface", "what_changes": "the surface"}, {"series": "Selective deposition: a layer of each inhibitor on bare NiSi(010), in the setting Pnma, whose b is the shortest axis", "what_changes": "the inhibitor"}], "layer": "a layer of SiC₅H₁₄N from SiMe₃(NMe₂), held by C–Si and N–Si bonds", "equation": "SiMe₃(NMe₂) → SiC₅H₁₄N* + ½ H₂", "notation": "A star marks what is bound to the surface.", "method": {"slab": "The slab was cut from the bulk crystal, with 5 atomic layers. The lowest 2 are held at the bulk's places. For this record DFT relaxed all but the 32 held atoms of the slab's 80 (Ni₄₀Si₄₀), in a periodic cell of 10.18 by 11.09 Å at 90° (1.13 nm²) that is 25 Å high.", "dft": "Plane-wave PAW DFT, with a cutoff of 510 eV (around which the plane waves fade out), a 2×2 mesh of k-points shifted from Γ by 0.5 and 0.5 of a step, Gaussian smearing of 0.2 eV and a dipole correction. Each gas is one molecule in a box, at the same cutoff. Structures were converged on r²SCAN+rVV10's own forces, nearly always to 0.04 eV/Å, and to 0.1 unless a doubt says otherwise, by our optimiser, in which a learned potential only chooses the next point. Each energy is then a single point with a search for lower electronic states, magnetic ones included. The values in optB88-vdW, rev-vdW-DF2 and RPBE are such single points on r²SCAN+rVV10's structures, and not those methods' own minima or saddles. RPBE has no dispersion term, so can put a state that dispersion binds, as it does a large adsorbed molecule, far too high.", "form": "Its form is the product of a first reaction on the clean face: scission of one of its C–H bonds. Our rule on r²SCAN+rVV10's rates picked it as the likeliest to last, of the forms that were calculated. The hydrogen that it leaves on the face is taken to go as H₂, with no barrier calculated. The fragment may well go on to lose more, which this layer leaves out.", "search": "Molecules were added one at a time, from 189 starts in all, which the potential PET-MAD (PET-MAD-S 1.6, learned from r²SCAN without spin), with D3(BJ) added, relaxed and ranked. In that search each took the lowest site that was left, and the earlier ones kept theirs, though DFT may have preferred other sites at each coverage. The best were also annealed from 450 K with a second learned potential. At each listed coverage DFT took a few steps from the best few of each search, and relaxed the lowest. A lower packing may exist."}, "known_errors": ["This method's transition states missed our check against measurements: r²SCAN+rVV10 put 18 of 19, mostly of small molecules on silicon and metals, lower against the gas than experiments do, and was off by 0.38 eV on average (76% of their mean size, or 3.7 decades in a rate at 250 °C), and rev-vdW-DF2 by 0.30 eV (59%). A second check judged r²SCAN+rVV10's mean errors by pass marks that we fixed beforehand. Its measurements are mostly of small molecules, and its desorptions mostly of weakly bound ones, near 200 K. The 55 free-energy barriers to desorption from metals were 22% off, mostly too high, which passes, but is no better than guessing one value for all (rev-vdW-DF2 was 30% off, mostly too low, and misses). Without Au and Ag r²SCAN+rVV10's error is 32%, which would miss. The 31 on bare oxides and graphite were 18% off, which passes (rev-vdW-DF2 was 29% off, and misses). The 20 prefactors of desorption were 1.5 decades off, mostly too high, which only just passes, but is no better than guessing one value for all. The 16 free-energy barriers to a first reaction on metals were 26% off, mostly too low, which misses (rev-vdW-DF2 was 26% off, mostly too low, and misses). The 14 free-energy barriers to a layer's decomposition on metals were 51% off, mostly too high, which misses, and is no better than guessing one value for all (rev-vdW-DF2 was 50% off, and misses). The worst was four times too high, in a perfect layer that left its fragments no free site, and 3 more layers gave no value. The 10 chances that a precursor reacts at a collision were 4.2 decades off, too high in 8, which misses, and is no better than guessing one value for all (rev-vdW-DF2 was 4.0 decades off, too high in 8, and misses). About half of those references are our estimates from the dose that saturates a face, whereas the calculation is for its best site. The 12 chances that H₂ or CH₄ reacts at a collision with a metal were 1.6 decades off, too high in 12, which passes (rev-vdW-DF2 was 1.0 decades off, too high in 10, and passes). The 43 full layers' densities were 27% off, which misses. On metals the outcome was right for 42 of 43 molecules that react on heating, and 18 of 27 that leave whole, which misses. Another 5 of its slowest cases hadn't ended. No rate was checked for a precursor of Mo, Ru or Hf, on a native oxide, or for any precursor on a layer.", "Of 30 random early layers that were searched again, twice as hard and from another seed, 28 (nine on conductors) were compared in r²SCAN+rVV10, as the other two had since been given another form. The full layer's count changed in 10 (36%), by one molecule in seven and by two in three, so its density is rough. At the same coverage the mean energy of adding moved by 0.05 eV on average (4% of its mean size), either way. The first molecule's moved by over 0.1 eV in five, and by 0.69 eV (32%) at most.", "This five-layer slab takes a (1×2) distortion of up to 0.5 Å, which is calculated and not a measured one, and an adsorbate can change it.", "Every molecule takes one form, that of the first on the clean face, and counts only if it lies about as close to the face as that. Later reactions, such as further bonds to the face or cross-links, are left out, as are the barriers to adding each molecule. The cell holds a whole number of molecules, so the density comes in steps of 0.89 per nm². A real layer has disorder and gaps that so small a cell can't show.", "Energies are electronic ones, extrapolated to no smearing, with no zero-point, thermal or entropy terms and no spin–orbit coupling. They hold for this slab and coverage, and the slab's size wasn't varied for this case.", "These are calculated steps on ideal slabs, and no forecast of whether or where a film grows, even where the methods agree. A rule that we built on such steps called 22 of 50 published cases of selective deposition rightly (44%), where always saying “no selectivity” gets 25.", "The NiSi(010) slab isn't in its lowest form. The values here count from the slab as it was prepared, unless they say otherwise. We didn't test whether a state has taken a lower form."], "doubts": ["Some of these results are doubtful; see the notes after them."], "coverages": {"about": "An energy of adding is the equation's, for each molecule that was added since the row before, and is negative where that is favourable. Heights are those of each molecule's top atom above the clean face's four highest heavy atoms. The hidden share and the widest opening (a circle's diameter) are of the molecules' van der Waals spheres, seen from straight above. The spacing is the mean distance to the nearest molecule's foot. Charges are Bader's, for each molecule's largest fragment. All but the energies are r²SCAN+rVV10's.", "in_order": [{"molecules": 0, "per_nm2": 0.0, "dipole_e_Å": 0.08, "work_function_eV": 4.8}, {"molecules": 1, "per_nm2": 0.9, "is": "the full layer", "energy_of_adding_eV": {"r²SCAN+rVV10": -1.83, "rev-vdW-DF2": -1.48, "optB88-vdW": -1.51, "RPBE": 0.18}, "bonds_to_the_face": {"C–Si": {"for_each_molecule": 1.0, "mean_Å": 1.9}, "N–Si": {"for_each_molecule": 1.0, "mean_Å": 2.02}}, "heights_Å": [5.2], "spacing_Å": 10.2, "hidden_share": 0.38, "widest_opening_Å": 7.2, "charge_e": -0.77, "dipole_e_Å": 1.02, "work_function_eV": 3.29}, {"molecules": 2, "per_nm2": 1.8, "is": "one more than the full layer", "bonds_to_the_face": {"C–Si": {"for_each_molecule": 1.0, "mean_Å": 1.93}, "N–Si": {"for_each_molecule": 1.0, "mean_Å": 2.13}}, "heights_Å": [5.2, 5.3], "spacing_Å": 7.2, "hidden_share": 0.74, "widest_opening_Å": 3.0, "charge_e": -0.81, "dipole_e_Å": 1.44, "work_function_eV": 2.63}]}, "full_layer": {"criterion": "By our own criterion the layer is full once further molecules would each gain over 0.6 eV less than the first, on average. That is, roughly and within bounds of our own, how much more weakly a molecule could bind and still be taken up and stay at 200 °C.", "molecules": 1, "per_nm2": 0.9, "count_by_each_method_among_the_listed_coverages": {"r²SCAN+rVV10": 1, "rev-vdW-DF2": 1, "optB88-vdW": 1, "RPBE": 1}}, "values": [{"quantity": "the energy of adding the first molecule", "eV": {"r²SCAN+rVV10": -1.83, "rev-vdW-DF2": -1.48, "optB88-vdW": -1.51, "RPBE": 0.18}, "agreement": "The slab's 3 methods with dispersion agree on the sign, and span 0.35 eV, or 19% of r²SCAN+rVV10's value. RPBE, without dispersion, has the opposite sign to r²SCAN+rVV10."}], "notes": ["On a 3×3 mesh of k-points, r²SCAN+rVV10 moves the first molecule's energy by -0.03 eV (1%)."], "structure": {"about": "The full layer as r²SCAN+rVV10 relaxed it, in Å, without the hydrogens on carbon. The vacuum lies along +z.", "cell_in_the_plane": [[10.18, 0.0], [0.0, 11.09]], "molecules": ["Si 6.09 6.35 15.43; C 7.03 7.68 14.54; C 5.82 6.95 17.19; C 6.92 4.69 15.56; C 3.73 4.95 15.42; N 4.39 6.09 14.70; C 3.59 7.31 14.99"], "atoms_of_the_face_that_they_are_bonded_to": "Si 6.66 8.23 12.76; Si 4.17 5.62 12.74"}, "notes_on_the_results": {"doubts": ["The layer that we call full hides 38% of the face, not counting the face's own groups, and has an opening 7.2 Å wide. Molecules in another form might fill that."]}, "run_times": ["search for a layer's packing with the learned potential PET-MAD and D3(BJ), 3 runs (101 to 143 atoms): 330 to 614 s each on 32 vCPUs (AMD EPYC).", "r²SCAN+rVV10 relaxation, with the learned potential PET-MAD choosing the steps, 2 runs (80 atoms): 64 to 94 s each on 16 vCPUs (AMD EPYC, Intel Xeon).", "r²SCAN+rVV10 single point, with a search for lower electronic states, 6 runs (80 to 122 atoms): 557 to 1,298 s each on 16 vCPUs (AMD EPYC, Intel Xeon).", "anneals by molecular dynamics, and relaxations with a learned potential, and not DFT, 2 runs (101 to 122 atoms): 101 to 106 s each on one shared H100.", "r²SCAN+rVV10 start of a relaxation, with the learned potential PET-MAD choosing the steps, 10 runs (101 to 122 atoms): 71 to 423 s each on 16 vCPUs (AMD EPYC, Intel Xeon).", "r²SCAN+rVV10 relaxation of a molecule in the DFT code, with the learned potential PET-MAD choosing the steps, 2 runs (2 to 22 atoms): 13 to 45 s each on 8 vCPUs (AMD EPYC).", "r²SCAN+rVV10 single point of a molecule in the DFT code, with a search for lower electronic states, 2 runs (2 to 22 atoms): 14 to 36 s each on 8 vCPUs (AMD EPYC).", "rev-vdW-DF2 single point, with a search for lower electronic states, 4 runs (80 to 122 atoms): 289 to 614 s each on 16 vCPUs (AMD EPYC, Intel Xeon).", "optB88-vdW single point, with a search for lower electronic states, 4 runs (80 to 122 atoms): 144 to 349 s each on 16 vCPUs (AMD EPYC, Intel Xeon).", "RPBE single point, with a search for lower electronic states, 4 runs (80 to 122 atoms): 149 to 558 s each on 16 vCPUs (AMD EPYC, Intel Xeon).", "rev-vdW-DF2 single point of a molecule in the DFT code, with a search for lower electronic states, 2 runs (2 to 22 atoms): 14 to 46 s each on 8 vCPUs (AMD EPYC).", "optB88-vdW single point of a molecule in the DFT code, with a search for lower electronic states, 2 runs (2 to 22 atoms): 14 to 47 s each on 8 vCPUs (AMD EPYC).", "RPBE single point of a molecule in the DFT code, with a search for lower electronic states, 2 runs (2 to 22 atoms): 7 to 24 s each on 8 vCPUs (AMD EPYC)."]}